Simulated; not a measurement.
{"formula": "Sc4AuSiN", "space_group": "Cmcm", "property": "relaxed structure and formation energy", "method": {"name": "r²SCAN", "program": "our DFT code", "known_error": "On alloys and other crystals with few anions or none in our tests, it missed measured formation enthalpies by 0.05 eV per atom and volumes by 1.5% on average. Its competing phases and elements may have used any of our builds. Put on one zero, their energies agreed within 0.13 meV per atom in nine of ten, but about one magnetic run in fifty ended in another state."}, "notes": ["A learned potential took the relaxation's first steps, and DFT finished it. No distortion of lower symmetry was looked for, except any that an order of spins or orbitals brings, so the crystal may be unstable against one.", "The values with spin–orbit coupling rest on a further run, with no atom moved. All the others leave it out. In our tests on six compounds, our DFT code and VASP differed by 0.01 eV per atom on average in the coupling's effect on the formation energy.", "The hull is built from a list of measured and predicted phases of these elements, in the same method. Most of those were relaxed by a learned potential and then loosely by DFT, which in a few left the potential's cell as it was.", "In our tests the cohesive energies of 22 transition metals missed by 0.4 eV per atom on average, and a compound carries its elements' errors in proportion.", "The states at the Fermi level are averaged over about 0.1 eV.", "A label such as Sc1 counts that element's sites, in the structure's order.", "Our list of phases has no other structure of this formula, so none was compared."], "values": {"formation_energy_eV_per_atom": -1.107, "energy_above_hull_meV_per_atom": 97, "cohesive_energy_eV_per_atom": 5.25, "band_gap_eV": 0.0, "states_at_fermi_level_per_eV_per_atom": 0.43, "unenhanced_sommerfeld_coefficient_mJ_per_K2_per_mol_of_atoms": 1.02, "density_g_per_cm3": 5.42, "volume_Å3_per_atom": 18.33, "magnetic_order": "none", "formation_energy_with_spin_orbit_eV_per_atom": -1.125, "band_gap_with_spin_orbit_eV": 0.0, "states_at_fermi_level_with_spin_orbit_per_eV_per_atom": 0.44, "dimensions_of_bonding": 3, "is_polar": false, "nearest_neighbours_Å": {"Sc–N": 2.16, "Sc–Au": 2.66, "Sc–Si": 2.76}, "neighbours": {"Sc1": "1 N at 2.37 Å, 3 Au (1 at 2.66 and 2 at 3.08 Å), 2 Si at 3.11 Å and 4 Sc at 3.19 Å", "Sc2": "1 N at 2.28 Å, 3 Si (1 at 2.76 and 2 at 3.08 Å), 2 Au at 3.09 Å and 4 Sc at 3.15 Å", "Sc3": "2 N at 2.16 Å (180° apart), 2 Si at 2.83 Å, 2 Au at 2.86 Å and 8 Sc at 3.04 to 3.19 Å", "Au": "9 Sc at 2.66 to 3.09 Å", "Si": "9 Sc at 2.76 to 3.11 Å", "N": "6 Sc (4 at 2.16, 1 at 2.28 and 1 at 2.37 Å) [NSc₆ octahedron]"}, "shortest_distances_of_other_pairs_Å": {"Au–Si": 3.71}, "lowest_mixture_of_other_formulas": [{"formula": "Sc5Si3", "space_group": "P6_3/mcm", "share_of_atoms": 0.381, "formation_energy_eV_per_atom": -0.81, "structure_is_from": "the Materials Project"}, {"formula": "Sc3AuN", "space_group": "Imma", "share_of_atoms": 0.238, "formation_energy_eV_per_atom": -1.332, "structure_is_from": "OQMD"}, {"formula": "ScN", "space_group": "Fm-3m", "share_of_atoms": 0.191, "formation_energy_eV_per_atom": -2.18, "structure_is_from": "the Materials Project"}, {"formula": "ScAu", "space_group": "Cmcm", "share_of_atoms": 0.191, "formation_energy_eV_per_atom": -0.86, "structure_is_by_analogy": true}], "energy_above_that_mixture_meV_per_atom": 97}, "structure": {"cell": {"a": 6.125, "b": 13.769, "c": 6.085}, "sites": [["Sc", "4c", 0, 0.0793, 0.25], ["Sc", "4c", 0, 0.4167, 0.25], ["Sc", "8d", 0.25, 0.25, 0], ["Au", "4c", 0, 0.8864, 0.25], ["Si", "4c", 0, 0.6172, 0.25], ["N", "4c", 0, 0.2513, 0.25]], "relaxed_in": "r²SCAN", "before_relaxation": {"source": "a calculated one from the Alexandria database", "space_group": "Cmcm", "cell": {"a": 6.147, "b": 13.844, "c": 6.111}, "sites": [["Sc", "4c", 0, 0.0805, 0.25], ["Sc", "4c", 0, 0.4173, 0.25], ["Sc", "8d", 0.25, 0.25, 0], ["Au", "4c", 0, 0.887, 0.25], ["Si", "4c", 0, 0.6176, 0.25], ["N", "4c", 0, 0.2518, 0.25]]}}, "notes_on_the_results": {"notes": ["The formation energy is relative to hcp Sc (ferromagnetic in r²SCAN, unlike the real metal; the moments lower that metal by about 40 meV per Sc atom), fcc Au, diamond Si and N₂ molecules.", "The ScAu in the mixture lies 5 meV per atom below a measured form, which is in space group Pm-3m (COD 1510291).", "No lower state came from starting with parallel spins."]}, "run_times": {"relaxation_and_ground_state": ["The learned potential PET-MAD, first guess at the structure, which DFT may not use (14 atoms): 12 s on 4 vCPUs (AMD EPYC).", "Our DFT code, r²SCAN single point, 4 runs (14 atoms): from 25 s to 50 s (both of those: 128 k-points, spin-polarised, light settings) on 4 vCPUs (Intel Xeon), summing to 2.2 min.", "Our DFT code, r²SCAN single point (14 atoms, 420 k-points): 9 s on 16 vCPUs (AMD EPYC).", "Our DFT code, r²SCAN relaxation (14 atoms, 144 k-points, 6 steps): 17 s on 16 vCPUs (Intel Xeon).", "Our DFT code, r²SCAN single point with band energies (14 atoms, 200 k-points, bands at 166 k-points): 13 s on 16 vCPUs (AMD EPYC).", "Our DFT code, r²SCAN single point with density of states (14 atoms, 90 k-points, 720-point k-mesh for the density of states): 12 s on 16 vCPUs (Intel Xeon).", "Our DFT code, r²SCAN+SOC single point with density of states (14 atoms, 90 k-points, 720-point k-mesh for the density of states): 2.1 min on 16 vCPUs (AMD EPYC).", "Together these used 58 vCPU-minutes."]}}